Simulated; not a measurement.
{"formula": "Ca2RuAl3", "space_group": "P6_3/mmc", "property": "Mössbauer parameters", "of": {"nucleus": "99Ru"}, "method": {"name": "r²SCAN", "program": "dft", "known_error": "In our tests its isomer shifts missed 11 measured ones by 0.06 mm/s on average, of a range of 1.9."}, "notes": ["The parameters are for atoms at rest. Velocities are for the γ ray of 89.4 keV. The coupling is eQVzz, for the excited level's tabulated quadrupole moment Q of +231 mb (Stone, IAEA, INDC(NDS)-0833, 2021).", "The isomer shift is against Ru metal, from the density at the nucleus by a straight line that is fitted to the measured shifts of 11 sites. Four of those are complex ions, which we calculated in salts of our own choice. We haven't compared this nucleus's calculated couplings with measured ones."], "structure": {"cell": {"a": 5.6, "c": 8.75}, "sites": [["Ca", "4f", "1/3", "2/3", 0.0522], ["Ru", "2a", 0, 0, 0], ["Al", "6h", 0.8422, 0.6844, 0.25]], "relaxed_in": "r²SCAN", "starting_structure": "a calculated one from the Alexandria database"}, "values": {"sites": {"Ru": {"isomer_shift_mm_per_s": -0.26, "quadrupole_coupling_mm_per_s": -0.41, "Vzz_1e21_V_per_m2": -5.26, "asymmetry": 0, "Vzz_axis": "along c"}}}, "ground_state": {"method": "r²SCAN", "program": "dft", "energy_above_hull_meV_per_atom": 48, "magnetic_order": "none"}, "notes_on_the_results": {"notes": ["By Löwdin's projections, Ru's d orbitals hold 7.58 electrons, and dxy + dx²−y² − (dxz + dyz)/2 − dz² is +0.07, with z along the axis of Vzz. These counts move charge from anions to cations, so they compare only between sites with like neighbours, and to about 0.03 electron. A positive imbalance makes Vzz more positive, but uneven p orbitals, which aren't counted, often outweigh it."]}, "run_times": {"this_property": ["r²SCAN single point with electric field gradients (12 atoms, 1,152 k-points): 8 s on 16 vCPUs (AMD EPYC).", "r²SCAN single point with electric field gradients (12 atoms, 486 k-points): 12 s on 4 vCPUs (AMD EPYC).", "r²SCAN single point (12 atoms, 486 k-points): 16 s on 4 vCPUs (AMD EPYC).", "Together these used 4.0 vCPU-minutes."]}}